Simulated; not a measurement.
{"subject": "A step of wet etching: the Si–H bond of Si(OH)–H on an edge of a ten-atom cage cut from silicon and capped with H, as on a (100) face, attacked in water by peracetic acid with HF, as an oxidant, with 3 further water molecules", "context": "The cluster is a free molecule that stands for one site of silicon, with no lattice to hold it. The etchant is met in mixtures of HF, H₂O₂ and acetic acid. Clusters and etchants are crossed systematically, so this needn't be a workable etch, and one step's rate isn't a film's etch rate.", "cluster_smiles": "O[Si:1]1([H:2])[SiH]2[SiH2][SiH]3[SiH2][SiH]([SiH2]2)[SiH2][SiH]1[SiH2]3", "etchant_smiles": "[OH:3][O:4]C(C)=O.F", "numbered_atoms": "1 is the centre, 2 leaves it, and 3 or an atom like it attacks, and parts from 4. Protons on N, O, S and halogens are free to move, so the names are of the starting forms.", "total_charge": 0, "method": {"search": "A learned potential (OrbMol-v2), with a correction for the solvent that we fitted to DFT, searched at random for the complexes, intermediates and saddles, with protons passing directly or by way of the other molecules. It kept only paths on which the named etchant breaks the named bond, though a water may bind the centre too, and which leave the cluster's other bonds whole. So an attack by another of the molecules, on another bond or on a capping group may be faster. Most of that search ran on a quicker network that we taught to copy the potential, which then refined the lowest. All structures are closed shells, so no path by way of radicals, or of the solid's own electrons and holes, was searched.", "structures_and_vibrations": "B3LYP-D4 in PySCF, in a C-PCM continuum of water with SMD's radii (but at least 2 Å for metals), then converged the lowest candidates, followed each saddle downhill to both its ends by relaxations in short steps, and gave the vibrations, by differences of its forces. Its basis is def2-SVP on H to F, and def2-TZVP on heavier atoms without the main groups' f functions, with diffuse functions on N, chalcogens and halogens. Every structure, vibration and energy here is from DFT or beyond. ", "energies": "Final energies are single points by PySCF, in the def2-TZVPD basis with density fitting, in SMD's continuum of water at 25 °C, with SMD18's radii for Br and I and at least 2 Å for each metal. Elements past Kr have def2's scalar-relativistic core potentials, and there is no other relativity, no spin–orbit coupling and no counterpoise correction. The second continuum is C-PCM, with 1.2 times the van der Waals radii (1.32 Å for H, and at least 2.4 Å for metals) and no surface tensions. The values in a vacuum are on the same structures. There most ions with two or more negative charges don't bind their last electrons, which only the basis holds in. CCSD(T) is a composite estimate of its basis limit in a vacuum, with ωB97M-V's solvation energy added: Hartree–Fock in quadruple zeta, MP2's correlation extrapolated from triple and quadruple zeta (both by PySCF), and Psi4's DLPNO-CCSD(T) less its local MP2 in triple zeta, with its normal cut-offs, but for a tight one on pairs and looser ones on triples. The bases are jun-cc-pV(n+d)Z for H, B to F and Al to Cl, cc-pwCVnZ for the d block, and aug-cc-pwCVnZ less its highest diffuse shell for the heavier p block, with core potentials from Cu on. The d block's outer cores and the heavier p block's d shells are correlated, and other cores are frozen. On 14 small reactions of ours, the local approximation was 0.014 eV (0.6% of their mean size) from canonical CCSD(T) on average, and at most 0.04 eV (3%), and bound every complex a little too weakly.", "charges_and_bond_orders": "Charges, Wiberg's bond orders (both in intrinsic atomic orbitals) and frontier levels are ωB97M-V's in SMD. Atoms are numbered by their lines in that point's own structure, and angles are in degrees.", "free_energies": "A free energy adds to each method's energy the zero-point and thermal terms of a rigid rotor and harmonic oscillator, with Grimme's free-rotor entropy for soft modes, at 1 mol/L. Each state is the lowest arrangement that was found for it, with no symmetry number or entropy of conformers, so values are for one bond. Changes of conformer and of hydrogen bonds, the moves of protons away from an intermediate's centre or within the reactants' and products' complexes, and a metal's uptake of water are all taken to be fast.", "barriers_and_rates": "The barrier is the largest rise in free energy along the path, from the separate reactants, their complex, or any intermediate that is reached before that rise's top. B3LYP-D4, with estimated thermal terms, judges which minima off the path are so reached. But where such a minimum seemed deep enough to raise the barrier, and its way in lay within about 30 kJ/mol of that top, ωB97M-V at 25 °C settles it for all methods. Every method's barrier is along the path that is lowest by ωB97M-V, which needn't be its own lowest. Rates are Eyring's, with no tunnelling or recrossing. The continuum is that of pure water at 25 °C at every temperature, which is a rough stand-in for a hot or concentrated bath, and its own entropy is counted in the energy. Bringing molecules together costs a gas's entropy here, so a barrier from the separate reactants probably grows too fast with temperature, by roughly 15 kJ/mol in 100 K, and these rates give no reliable activation energy."}, "known_errors": "These calculations missed their check against measurements, in every method. On 31 measured rates of molecules in water, ωB97M-V's barriers are 13 kJ/mol (17%) off on average, which is over a hundredfold in rate. It orders 49 of 53 clearly different pairs of molecules' rates rightly, but its differences are about as far off as the measured ones are large. Against 19 etch rates of Si, Ge and their compounds, each taken as one site's barrier, it's 27 kJ/mol (30%) off, and orders only 16 of 21 clear pairs rightly, so it doesn't predict selectivities. Its 22 activation energies are 30 kJ/mol (51%) too low on average. No molecule tested an oxidation, fluoride's attack on Si, or any bond of Si or Ge but Si–O, and nothing tested HfO₂, ZrO₂, a low-k film or any III–V compound but AlN. For Si–Si and Si–H bonds, ωB97M-V's barriers are 4 kJ/mol (5%) off on average against five etch rates of silicon, in baths with no oxidant. In our oxidations by peroxides, ωB97M-V is on average 14 kJ/mol (about 12% of the barrier) above CCSD(T) at 100 highest saddles whose O–O is over 1.7 Å, by up to 49, but on average level with it at 292 shorter ones. So a barrier with a long O–O is probably too high, and its choice between two mechanisms with unlike O–O lengths is unreliable. The products' complex is the lowest oxidised form that was found, which may lie further steps beyond the last saddle. In our own tests, three new searches in place of the one, with an earlier and less thorough way of following them up, moved 102 barriers by 4 kJ/mol (6%) on average, 13 of them by over 10, and by at most 26. Converging and vibrating the structures again in a triple-zeta basis on every atom moved 21 smaller cases' barriers by 1.2 kJ/mol (1.4%) on average, and by at most 4. The forces leave out the grid's response. Adding it, on a finer grid, moved 34 structures' free energies by 0.3 kJ/mol on average (0.4% of a typical barrier), and by at most 3.", "separate_reactants": {"about": "The zero of every level is the cluster alone at 1 mol/L, and the etchant together with its waters at 1 mol/L, each in the continuum. That leaves out the coming together of C₂H₄O₃ and HF from a dilute bath, whose free energy is +7 kJ/mol by ωB97M-V at 1 mol/L, from three waters round each.", "cluster": {"centre": "Si2", "centre's_charge": 0.74, "centre's_neighbours": [{"atoms": "Si2–H13", "group": "H, which leaves", "length_ang": 1.492, "bond_order": 0.9, "charge": -0.15}, {"atoms": "Si2–O1", "group": "OH", "length_ang": 1.675, "bond_order": 0.75, "charge": -0.9, "hydrogen_bonds_accepted": 0, "angle_from_the_leaving_atom": 110}, {"atoms": "Si2–Si3", "group": "SiH(Si)(Si)", "length_ang": 2.344, "bond_order": 0.97, "charge": 0.01, "angle_from_the_leaving_atom": 110}, {"atoms": "Si2–Si10", "group": "SiH(Si)(Si)", "length_ang": 2.351, "bond_order": 0.94, "charge": -0.02, "angle_from_the_leaving_atom": 109}], "highest_filled_eV": -9.195, "lowest_empty_eV": 0.374}, "etchant_with_its_waters": {"molecules": "C₂H₄O₃ + HF + 3 H₂O", "highest_filled_eV": -11.069}}, "mechanism": "oxidation in several steps", "lowest_path_found": [{"point": "the reactants' complex", "molecules": "Si₁₀H₁₆O + C₂H₄O₃ + F⁻ + H₃O⁺ + 2 H₂O", "free_energy_at_25_C_kJ_per_mol": {"ωB97M-V": 22.8, "PBE0-D3(BJ)": 14.1, "r²SCAN-D4": 14.8, "LC-ωPBE-D3(BJ)": 18.6, "ωB97M-V in C-PCM": 34.5}, "energy_without_thermal_terms_by_ωB97M-V_kJ_per_mol": -44.0, "centre": "Si2", "centre's_charge": 0.73, "centre's_neighbours": [{"atoms": "Si2–H3", "group": "H, which leaves", "length_ang": 1.492, "bond_order": 0.91, "charge": -0.14}, {"atoms": "Si2–O1", "group": "OH", "length_ang": 1.67, "bond_order": 0.74, "charge": -0.87, "hydrogen_bonds_accepted": 1, "angle_from_the_leaving_atom": 109}, {"atoms": "Si2–Si4", "group": "SiH(Si)(Si)", "length_ang": 2.345, "bond_order": 0.97, "charge": 0.0, "angle_from_the_leaving_atom": 110}, {"atoms": "Si2–Si11", "group": "SiH(Si)(Si)", "length_ang": 2.351, "bond_order": 0.95, "charge": -0.02, "angle_from_the_leaving_atom": 109}]}, {"point": "saddle 1", "what": "Between the two ends of its descents, Si2–O13 forms, H37 moves from O13 to O21 and H44 moves from F18 to O1.", "unstable_mode_per_cm": "410i", "that_mode_mostly_changes": ["O13–H37", "O21–H37"], "free_energy_at_25_C_kJ_per_mol": {"ωB97M-V": 49.0, "PBE0-D3(BJ)": 54.6, "r²SCAN-D4": 49.8, "LC-ωPBE-D3(BJ)": 47.6, "ωB97M-V in C-PCM": 55.7}, "energy_without_thermal_terms_by_ωB97M-V_kJ_per_mol": -4.3, "centre": "Si2", "centre's_charge": 0.68, "centre's_neighbours": [{"atoms": "Si2–H3", "group": "H, which leaves", "length_ang": 1.48, "bond_order": 0.91, "charge": -0.14}, {"atoms": "Si2–O1", "group": "OH", "length_ang": 1.789, "bond_order": 0.54, "charge": -0.83, "hydrogen_bonds_accepted": 1, "angle_from_the_leaving_atom": 96}, {"atoms": "Si2–Si4", "group": "SiH(Si)(Si)", "length_ang": 2.346, "bond_order": 0.96, "charge": 0.03, "angle_from_the_leaving_atom": 119}, {"atoms": "Si2–Si11", "group": "SiH(Si)(Si)", "length_ang": 2.359, "bond_order": 0.95, "charge": 0.01, "angle_from_the_leaving_atom": 125}, {"atoms": "Si2–O13", "group": "O(O)", "length_ang": 2.231, "bond_order": 0.24, "charge": -0.46, "hydrogen_bonds_accepted": 1, "angle_from_the_leaving_atom": 79}], "other_changing_bonds": [{"atoms": "O1–H44", "length_ang": 1.392, "bond_order": 0.27}, {"atoms": "O13–H37", "length_ang": 1.282, "bond_order": 0.36}, {"atoms": "F18–H44", "length_ang": 1.025, "bond_order": 0.54}, {"atoms": "O21–H37", "length_ang": 1.149, "bond_order": 0.48}]}, {"point": "intermediate 1", "what": "an adduct", "molecules": "Si₁₀C₂H₂₀O₄ + HF + 3 H₂O", "free_energy_at_25_C_kJ_per_mol": {"ωB97M-V": 30.7, "PBE0-D3(BJ)": 40.9, "r²SCAN-D4": 38.4, "LC-ωPBE-D3(BJ)": 32.0, "ωB97M-V in C-PCM": 36.1}, "energy_without_thermal_terms_by_ωB97M-V_kJ_per_mol": -31.6, "centre": "Si2", "centre's_charge": 0.66, "centre's_neighbours": [{"atoms": "Si2–H3", "group": "H, which leaves", "length_ang": 1.48, "bond_order": 0.92, "charge": -0.14}, {"atoms": "Si2–O1", "group": "OH₂", "length_ang": 2.087, "bond_order": 0.31, "charge": -0.73, "hydrogen_bonds_accepted": 0, "angle_from_the_leaving_atom": 84}, {"atoms": "Si2–Si4", "group": "SiH(Si)(Si)", "length_ang": 2.349, "bond_order": 0.96, "charge": 0.02, "angle_from_the_leaving_atom": 120}, {"atoms": "Si2–Si11", "group": "SiH(Si)(Si)", "length_ang": 2.361, "bond_order": 0.94, "charge": 0.02, "angle_from_the_leaving_atom": 126}, {"atoms": "Si2–O13", "group": "O(O)", "length_ang": 1.84, "bond_order": 0.48, "charge": -0.51, "hydrogen_bonds_accepted": 1, "angle_from_the_leaving_atom": 93}]}, {"point": "saddle 2", "what": "Between the two ends of its descents, H3–O13 forms, Si2–H3 breaks, O13–O14 breaks, H37 moves from O21 to F18, H43 moves from F18 to O20, H44 moves from O1 to O21 and H45 moves from O20 to O17.", "unstable_mode_per_cm": "571i", "that_mode_mostly_changes": ["H3–O13", "O13–O14"], "free_energy_at_25_C_kJ_per_mol": {"ωB97M-V": 100.2, "PBE0-D3(BJ)": 82.8, "r²SCAN-D4": 54.7, "LC-ωPBE-D3(BJ)": 113.4, "ωB97M-V in C-PCM": 106.2}, "energy_without_thermal_terms_by_ωB97M-V_kJ_per_mol": 37.5, "centre": "Si2", "centre's_charge": 0.82, "centre's_neighbours": [{"atoms": "Si2–H3", "group": "H, which leaves", "length_ang": 1.586, "bond_order": 0.6, "charge": -0.15}, {"atoms": "Si2–O1", "group": "OH₂", "length_ang": 1.86, "bond_order": 0.44, "charge": -0.71, "hydrogen_bonds_accepted": 0, "angle_from_the_leaving_atom": 161}, {"atoms": "Si2–Si4", "group": "SiH(Si)(Si)", "length_ang": 2.354, "bond_order": 0.92, "charge": -0.02, "angle_from_the_leaving_atom": 95}, {"atoms": "Si2–Si11", "group": "SiH(Si)(Si)", "length_ang": 2.351, "bond_order": 0.92, "charge": -0.01, "angle_from_the_leaving_atom": 97}, {"atoms": "Si2–O13", "group": "O(O)", "length_ang": 1.715, "bond_order": 0.66, "charge": -0.53, "hydrogen_bonds_accepted": 0, "angle_from_the_leaving_atom": 65}], "other_changing_bonds": [{"atoms": "O1–H44", "length_ang": 1.028, "bond_order": 0.64}, {"atoms": "H3–O13", "length_ang": 1.784, "bond_order": 0.17}, {"atoms": "O13–O14", "length_ang": 1.66, "bond_order": 0.71}, {"atoms": "F18–H43", "length_ang": 1.055, "bond_order": 0.5}, {"atoms": "O20–H43", "length_ang": 1.328, "bond_order": 0.32}, {"atoms": "O21–H44", "length_ang": 1.531, "bond_order": 0.19}]}, {"point": "the products' complex", "molecules": "Si₁₀H₁₅OF + C₂H₄O₂ + 4 H₂O", "free_energy_at_25_C_kJ_per_mol": {"ωB97M-V": -436.5, "PBE0-D3(BJ)": -430.0, "r²SCAN-D4": -424.3, "LC-ωPBE-D3(BJ)": -436.2, "ωB97M-V in C-PCM": -428.6}, "energy_without_thermal_terms_by_ωB97M-V_kJ_per_mol": -505.9, "centre": "Si2", "centre's_charge": 1.17, "centre's_neighbours": [{"atoms": "Si2–H3", "group": "H(O), which leaves", "length_ang": 3.893, "bond_order": 0, "charge": 0.39}, {"atoms": "Si2–O1", "group": "OH", "length_ang": 1.64, "bond_order": 0.81, "charge": -0.89, "hydrogen_bonds_accepted": 1}, {"atoms": "Si2–Si4", "group": "SiH(Si)(Si)", "length_ang": 2.355, "bond_order": 0.91, "charge": -0.06}, {"atoms": "Si2–Si11", "group": "SiH(Si)(Si)", "length_ang": 2.35, "bond_order": 0.93, "charge": -0.03}, {"atoms": "Si2–F18", "group": "F", "length_ang": 1.643, "bond_order": 0.6, "charge": -0.59, "hydrogen_bonds_accepted": 0}]}], "barrier": {"at_25_C_kJ_per_mol": {"ωB97M-V": 100.2, "PBE0-D3(BJ)": 82.8, "r²SCAN-D4": 54.7, "LC-ωPBE-D3(BJ)": 113.4, "ωB97M-V in C-PCM": 106.2}, "range_over_the_methods_kJ_per_mol": 58.7, "that_range_as_percent_of_ωB97M-V's_barrier": 59, "by_ωB97M-V_it_runs": "from the separate reactants to saddle 2", "its_parts_by_ωB97M-V_kJ_per_mol": {"energy_in_a_vacuum": 49.4, "the_continuum": -11.9, "zero_point_energy": 2.1, "thermal_enthalpy": -1.1, "minus_T_times_entropy": 61.7}, "the_same_rise_by_the_structures'_B3LYP-D4_kJ_per_mol": 81.3}, "rates": [{"celsius": 25, "barrier_by_ωB97M-V_kJ_per_mol": 100.2, "log10_of_the_rate_per_second_with_1_mol_per_L_of_etchant_with_its_parts_together": {"ωB97M-V": -4.8, "PBE0-D3(BJ)": -1.7, "r²SCAN-D4": 3.2, "LC-ωPBE-D3(BJ)": -7.1, "ωB97M-V in C-PCM": -5.8}}, {"celsius": 80, "barrier_by_ωB97M-V_kJ_per_mol": 111.9, "log10_of_the_rate_per_second_with_1_mol_per_L_of_etchant_with_its_parts_together": {"ωB97M-V": -3.7, "PBE0-D3(BJ)": -1.1, "r²SCAN-D4": 3.0, "LC-ωPBE-D3(BJ)": -5.6, "ωB97M-V in C-PCM": -4.6}}], "another_path": {"mechanism": "oxidation in one step", "points": ["the reactants' complex", {"point": "saddle 3", "what": "Between the two ends of its descents, Si2–O13 forms, H3–O17 forms, Si2–H3 breaks and O13–O14 breaks.", "unstable_mode_per_cm": "769i", "that_mode_mostly_changes": ["Si2–H3", "O13–O14", "Si2–O13"], "free_energy_at_25_C_kJ_per_mol": {"ωB97M-V": 122.8, "PBE0-D3(BJ)": 88.0, "r²SCAN-D4": 54.4, "LC-ωPBE-D3(BJ)": 137.9, "ωB97M-V in C-PCM": 128.9}, "energy_without_thermal_terms_by_ωB97M-V_kJ_per_mol": 76.1, "centre": "Si2", "centre's_charge": 0.76, "centre's_neighbours": [{"atoms": "Si2–H3", "group": "H, which leaves", "length_ang": 1.581, "bond_order": 0.63, "charge": -0.06}, {"atoms": "Si2–O1", "group": "OH", "length_ang": 1.647, "bond_order": 0.81, "charge": -0.9, "hydrogen_bonds_accepted": 0, "angle_from_the_leaving_atom": 111}, {"atoms": "Si2–Si4", "group": "SiH(Si)(Si)", "length_ang": 2.342, "bond_order": 0.96, "charge": 0.02, "angle_from_the_leaving_atom": 103}, {"atoms": "Si2–Si11", "group": "SiH(Si)(Si)", "length_ang": 2.348, "bond_order": 0.94, "charge": -0.02, "angle_from_the_leaving_atom": 104}, {"atoms": "Si2–O13", "group": "OH(O)", "length_ang": 3.006, "bond_order": 0.08, "charge": -0.43, "hydrogen_bonds_accepted": 0, "angle_from_the_leaving_atom": 2}], "other_changing_bonds": [{"atoms": "O13–O14", "length_ang": 1.733, "bond_order": 0.64}]}, "the products' complex"], "barrier_at_25_C_kJ_per_mol": {"ωB97M-V": 122.8, "PBE0-D3(BJ)": 88.0, "r²SCAN-D4": 54.4, "LC-ωPBE-D3(BJ)": 137.9, "ωB97M-V in C-PCM": 128.9}}, "net_reaction": {"about": "That bond's reaction with the neutral reagent, between separate molecules in the continuum with no explicit water, each at 1 mol/L but for water, which is pure. The path's own products may differ from these, as by taking up water. Against eight measured equilibria, ωB97M-V's net reactions are 28 kJ/mol (109%) too favourable for the four in which HF replaces a borate's OH, and 6 (47%) off on average for the rest.", "smiles": "CC(=O)OO + O[SiH]1[SiH]2[SiH2][SiH]3[SiH2][SiH]([SiH2]2)[SiH2][SiH]1[SiH2]3 >> CC(=O)O + O[Si]1(O)[SiH]2[SiH2][SiH]3[SiH2][SiH]([SiH2]2)[SiH2][SiH]1[SiH2]3", "free_energy_at_25_C_kJ_per_mol": {"ωB97M-V": -435.8, "PBE0-D3(BJ)": -425.9, "r²SCAN-D4": -422.1, "LC-ωPBE-D3(BJ)": -437.3, "CCSD(T)": -442.5, "ωB97M-V in C-PCM": -431.5}, "energy_without_thermal_terms_by_ωB97M-V_kJ_per_mol": -444.1}, "starts_in_the_search": 7576, "series": ["Si–H on cages cut from silicon, in which what changes is the site", "Si(OH)–H on an edge of a ten-atom cage cut from silicon and capped with H, as on a (100) face with each etchant"], "structures_ang": {"the separate cluster": ["O -1.976 -3.058 0.695", "Si -0.884 -2.355 -0.363", "Si 1.015 -1.841 0.912", "Si 2.613 -0.806 -0.463", "Si 1.733 1.164 -1.385", "Si 1.101 2.618 0.346", "Si -0.516 1.591 1.704", "Si 0.389 -0.368 2.629", "Si -2.395 1.059 0.401", "Si -1.772 -0.402 -1.326", "Si -0.151 0.630 -2.676", "H -2.850 -3.300 0.350", "H -0.534 -3.320 -1.445", "H 1.585 -3.091 1.494", "H 3.022 -1.736 -1.552", "H 3.824 -0.490 0.345", "H 2.763 1.818 -2.243", "H 0.550 3.876 -0.231", "H 2.293 2.974 1.164", "H -0.912 2.523 2.800", "H 1.577 -0.027 3.460", "H -0.615 -1.022 3.514", "H -2.979 2.306 -0.166", "H -3.434 0.418 1.254", "H -2.968 -0.747 -2.151", "H -0.719 1.867 -3.280", "H 0.240 -0.282 -3.787"], "the reactants' complex": ["O 1.497 0.806 0.280", "Si 0.397 0.820 1.536", "H 0.869 1.765 2.589", "Si 0.310 -1.364 2.385", "Si -1.175 -1.428 4.203", "Si -3.315 -0.760 3.509", "Si -4.064 -2.230 1.839", "Si -2.601 -2.159 0.005", "Si -0.452 -2.805 0.696", "Si -2.535 0.031 -0.837", "Si -1.738 1.494 0.816", "Si -3.209 1.421 2.647", "O 3.471 0.855 -3.777", "O 2.463 1.847 -3.564", "C 1.243 1.329 -3.305", "C 0.253 2.424 -3.055", "O 1.008 0.138 -3.268", "F 4.661 1.025 -1.548", "O 2.948 2.835 -0.559", "O 3.425 -0.757 -0.464", "O 2.528 -2.041 -2.507", "H 1.940 1.655 -0.027", "H 1.674 -1.777 2.827", "H -1.231 -2.812 4.750", "H -0.685 -0.528 5.284", "H -4.251 -0.795 4.671", "H -5.435 -1.844 1.403", "H -4.131 -3.615 2.384", "H -3.084 -3.090 -1.056", "H 0.482 -2.765 -0.462", "H -0.487 -4.205 1.203", "H -1.666 0.080 -2.041", "H -3.907 0.444 -1.247", "H -1.679 2.884 0.277", "H -4.566 1.856 2.215", "H -2.748 2.358 3.710", "H 3.992 0.918 -2.907", "H -0.686 2.183 -3.573", "H 0.633 3.402 -3.372", "H 0.052 2.446 -1.972", "H 4.021 -0.007 -0.915", "H 2.552 3.304 -1.310", "H 3.646 2.259 -0.959", "H 2.624 -0.250 -0.106", "H 2.008 -1.303 -2.902", "H 3.076 -1.335 -1.234", "H 1.873 -2.712 -2.260"], "saddle 1": ["O -1.108 -2.857 0.435", "Si -0.109 -1.384 0.614", "H 0.245 -1.602 2.035", "Si 1.533 -1.750 -1.021", "Si 0.450 -2.908 -2.754", "Si -1.335 -1.617 -3.572", "Si -0.458 0.388 -4.427", "Si 0.627 1.576 -2.715", "Si 2.384 0.236 -1.929", "Si -0.967 2.058 -1.063", "Si -1.805 0.067 -0.149", "Si -2.888 -1.070 -1.896", "O 0.854 0.562 1.128", "O 2.161 0.282 1.659", "C 2.930 1.383 1.787", "C 4.309 1.010 2.242", "O 2.538 2.506 1.542", "F -2.871 -2.699 2.074", "O -2.192 -0.592 3.816", "O -1.730 3.447 2.645", "O -0.393 1.222 3.108", "H -0.647 -3.707 0.528", "H 2.647 -2.590 -0.488", "H -0.046 -4.229 -2.277", "H 1.395 -3.168 -3.878", "H -2.025 -2.358 -4.669", "H -1.558 1.215 -5.000", "H 0.504 0.092 -5.526", "H 1.176 2.847 -3.273", "H 3.247 -0.113 -3.095", "H 3.239 0.977 -0.966", "H -2.095 2.774 -1.727", "H -0.418 2.979 -0.033", "H -2.792 0.383 0.923", "H -3.925 -0.186 -2.503", "H -3.580 -2.291 -1.403", "H 0.194 0.925 2.165", "H 4.980 1.082 1.370", "H 4.645 1.734 2.997", "H 4.350 -0.011 2.641", "H -1.595 4.121 3.330", "H -1.937 -1.029 4.643", "H -2.421 -1.323 3.204", "H -2.146 -2.826 1.362", "H -1.405 3.857 1.826", "H -1.064 0.515 3.355", "H -0.897 2.074 2.933"], "intermediate 1": ["O -1.170 -2.307 0.151", "Si -0.075 -0.638 0.762", "H 0.010 -1.353 2.055", "Si 1.522 -1.042 -0.912", "Si 0.500 -1.997 -2.796", "Si -1.263 -0.629 -3.523", "Si -0.361 1.455 -4.128", "Si 0.670 2.453 -2.267", "Si 2.404 1.033 -1.564", "Si -0.988 2.786 -0.637", "Si -1.865 0.713 0.025", "Si -2.874 -0.261 -1.855", "O 0.663 0.899 1.453", "O 1.948 0.588 2.046", "C 2.650 1.696 2.359", "C 4.001 1.323 2.895", "O 2.229 2.822 2.203", "F -2.389 -0.431 3.925", "O -0.883 1.463 3.653", "O -3.170 -2.219 1.931", "O 0.316 -4.526 0.368", "H -0.652 -3.154 0.244", "H 2.617 -1.932 -0.429", "H 0.018 -3.376 -2.514", "H 1.495 -2.095 -3.903", "H -1.915 -1.244 -4.717", "H -1.441 2.342 -4.645", "H 0.635 1.272 -5.222", "H 1.242 3.770 -2.677", "H 3.330 0.841 -2.716", "H 3.192 1.663 -0.471", "H -2.069 3.604 -1.263", "H -0.464 3.561 0.518", "H -2.878 0.916 1.099", "H -3.888 0.687 -2.402", "H -3.588 -1.519 -1.509", "H 1.124 -4.333 0.872", "H 4.068 0.258 3.147", "H 4.746 1.559 2.118", "H 4.216 1.942 3.778", "H -2.919 -1.565 2.617", "H -0.297 1.348 2.863", "H -1.770 0.359 3.789", "H -1.949 -2.379 0.770", "H -3.981 -1.867 1.534", "H -1.381 2.280 3.489", "H 0.633 -4.765 -0.518"], "saddle 2": ["O -0.289 0.326 -1.049", "Si 0.060 -1.114 0.075", "H 0.079 -2.588 0.661", "Si -1.005 -0.145 1.937", "Si -0.552 2.156 2.026", "Si 1.773 2.492 2.053", "Si 2.631 1.477 3.990", "Si 2.190 -0.830 3.958", "Si -0.132 -1.165 3.862", "Si 3.227 -1.767 2.071", "Si 2.383 -0.762 0.127", "Si 2.830 1.540 0.184", "O -0.648 -2.300 -0.943", "O -1.202 -1.807 -2.427", "C -2.509 -1.849 -2.540", "C -3.348 -2.337 -1.399", "O -2.989 -1.466 -3.615", "F -2.608 2.321 -3.816", "O 0.901 0.364 -3.398", "O -1.486 0.467 -4.805", "O -2.659 1.250 -1.330", "H 0.159 0.341 -1.949", "H -2.480 -0.376 1.881", "H -1.161 2.849 0.856", "H -1.130 2.767 3.257", "H 2.065 3.956 2.101", "H 4.101 1.704 4.073", "H 2.010 2.091 5.198", "H 2.737 -1.458 5.196", "H -0.758 -0.581 5.082", "H -0.433 -2.624 3.857", "H 2.987 -3.237 2.037", "H 4.698 -1.553 2.167", "H 3.028 -1.380 -1.071", "H 4.295 1.797 0.292", "H 2.354 2.192 -1.067", "H -2.703 1.703 -2.204", "H -3.033 -3.347 -1.100", "H -4.403 -2.338 -1.698", "H -3.207 -1.680 -0.529", "H -0.595 0.415 -4.384", "H 1.524 1.105 -3.488", "H -2.102 1.517 -4.276", "H -1.247 0.681 -1.168", "H -1.984 -0.321 -4.461", "H 1.430 -0.437 -3.550", "H -2.799 1.948 -0.671"], "the products' complex": ["O -0.261 0.841 -2.468", "Si 0.434 -0.573 -2.012", "H 1.765 3.080 -1.806", "Si 1.166 -0.590 0.226", "Si -0.724 -0.324 1.592", "Si -2.261 -2.049 1.176", "Si -1.239 -4.110 1.648", "Si 0.639 -4.404 0.269", "Si 2.163 -2.667 0.678", "Si -0.019 -4.359 -1.984", "Si -1.074 -2.317 -2.467", "Si -2.946 -2.082 -1.070", "O -2.504 1.937 -1.218", "O 0.888 3.247 1.172", "C 0.637 3.199 2.476", "C 1.782 2.649 3.276", "O -0.432 3.559 2.949", "F 1.764 -0.783 -2.953", "O -0.965 4.026 -0.488", "O 0.945 3.149 -2.352", "O 3.078 3.000 -0.583", "H -3.189 2.125 -1.877", "H 2.149 0.502 0.464", "H -0.310 -0.380 3.021", "H -1.351 1.000 1.349", "H -3.455 -1.872 2.053", "H -0.819 -4.153 3.077", "H -2.210 -5.217 1.422", "H 1.285 -5.715 0.570", "H 3.373 -2.840 -0.174", "H 2.596 -2.710 2.102", "H -0.960 -5.480 -2.256", "H 1.171 -4.535 -2.862", "H -1.478 -2.262 -3.902", "H -3.699 -0.848 -1.417", "H -3.852 -3.246 -1.278", "H -1.801 1.457 -1.710", "H 1.969 1.609 2.963", "H 2.695 3.224 3.063", "H 1.553 2.681 4.348", "H 0.314 3.633 -1.777", "H -1.458 4.846 -0.338", "H 0.103 3.580 0.627", "H -1.633 3.324 -0.716", "H 0.253 1.715 -2.420", "H 2.451 3.018 0.169", "H 3.465 2.111 -0.560"], "saddle 3": ["O -0.644 2.555 1.212", "Si -0.266 1.351 0.154", "H 1.094 0.656 0.560", "Si 0.176 2.215 -1.977", "Si 1.089 0.455 -3.237", "Si -0.430 -1.333 -3.335", "Si -2.439 -0.590 -4.298", "Si -3.361 1.144 -3.011", "Si -1.849 2.939 -2.922", "Si -3.796 0.360 -0.841", "Si -1.805 -0.423 0.127", "Si -0.871 -2.139 -1.175", "O 2.372 0.144 0.944", "O 3.926 -0.502 1.358", "C 3.877 -1.795 1.539", "C 5.249 -2.402 1.739", "O 2.853 -2.480 1.538", "F 2.183 1.499 3.163", "O -1.876 1.675 3.458", "O 0.521 -2.079 2.955", "O 0.390 0.300 4.094", "H -1.112 2.303 2.049", "H 1.147 3.340 -1.861", "H 2.369 0.012 -2.620", "H 1.380 0.937 -4.616", "H 0.150 -2.429 -4.165", "H -2.183 -0.104 -5.682", "H -3.404 -1.722 -4.378", "H -4.636 1.605 -3.634", "H -1.601 3.458 -4.295", "H -2.415 4.046 -2.103", "H -4.796 -0.743 -0.892", "H -4.358 1.455 -0.003", "H -2.044 -0.890 1.523", "H 0.382 -2.623 -0.535", "H -1.826 -3.278 -1.251", "H 2.349 0.698 1.782", "H 6.030 -1.642 1.867", "H 5.214 -3.066 2.615", "H 5.477 -3.012 0.850", "H 1.315 0.944 3.620", "H -2.674 1.153 3.271", "H -2.147 2.332 4.120", "H -0.239 -2.328 2.409", "H 1.307 -2.149 2.365", "H -0.466 0.748 3.876", "H 0.385 -0.597 3.641"]}, "run_times": ["search by a learned potential (OrbMol-v2) plus a model of solvation (47 atoms): 1,089 s on 32 vCPUs (AMD EPYC).", "convergence of saddles, with the descents to their ends, by B3LYP-D4 in C-PCM water, in PySCF, 3 runs (47 atoms): 3,780 to 6,027 s each on 32 vCPUs (AMD EPYC, Intel Xeon).", "relaxation of the lowest candidates by B3LYP-D4 in C-PCM water, in PySCF, 4 runs (47 atoms): 580 to 2,727 s each on 32 vCPUs (AMD EPYC).", "vibrations by B3LYP-D4 in C-PCM water, in PySCF, 26 runs (27 to 47 atoms): 805 to 3,376 s each on 32 vCPUs (AMD EPYC, Intel Xeon).", "def2-TZVPD single points in PySCF, in four functionals in SMD water, and in ωB97M-V also in C-PCM and a vacuum, 7 runs (47 atoms): 1,810 to 2,407 s each on 16 vCPUs (AMD EPYC).", "search by a learned potential (OrbMol-v2) plus a model of solvation, 3 runs (20 to 28 atoms): 56 to 1,059 s each on 16 vCPUs (AMD EPYC).", "relaxation of the lowest candidates by B3LYP-D4 in C-PCM water, in PySCF, 2 runs (27 to 28 atoms): 231 to 405 s each on 16 vCPUs (AMD EPYC).", "relaxation of the lowest candidates by B3LYP-D4 in C-PCM water, in PySCF, 3 runs (8 to 20 atoms): 30 to 468 s each on 4 vCPUs (AMD EPYC).", "vibrations by B3LYP-D4 in C-PCM water, in PySCF (20 atoms): 291 s on 16 vCPUs (AMD EPYC).", "search by a learned potential (OrbMol-v2) plus a model of solvation, 2 runs (8 to 9 atoms): 22 to 279 s each on 4 vCPUs (AMD EPYC).", "vibrations by B3LYP-D4 in C-PCM water, in PySCF, 2 runs (8 to 9 atoms): 50 to 58 s each on 4 vCPUs (AMD EPYC).", "def2-TZVPD single points in PySCF, in four functionals in SMD water, and in ωB97M-V also in C-PCM and a vacuum, 2 runs (27 to 28 atoms): 688 to 810 s each on 8 vCPUs (AMD EPYC, Intel Xeon).", "def2-TZVPD single points in PySCF, in four functionals in SMD water, and in ωB97M-V also in C-PCM and a vacuum, 3 runs (8 to 20 atoms): 44 to 372 s each on 4 vCPUs (AMD EPYC)."]}